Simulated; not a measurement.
{"formula": "SrNi2RhGa4", "space_group": "R-3m", "property": "relaxed structure and formation energy", "method": {"name": "r²SCAN", "program": "dft", "known_error": "On alloys and other crystals with few anions or none in our tests, it missed measured formation enthalpies by 0.05 eV per atom and volumes by 1.5% on average. Its competing phases and elements may have used any of our builds. Put on one zero, their energies agreed within 0.13 meV per atom in nine of ten, but about one magnetic run in fifty ended in another state."}, "notes": ["A learned potential took the relaxation's first steps, and DFT finished it. No distortion of lower symmetry was looked for, except any that an order of spins or orbitals brings, so the crystal may be unstable against one.", "The hull is built from a list of measured and predicted phases of these elements, in the same method. Most of those were relaxed by a learned potential and then loosely by DFT, which in a few left the potential's cell as it was.", "In our tests the cohesive energies of 22 transition metals missed by 0.4 eV per atom on average, and a compound carries its elements' errors in proportion.", "The states at the Fermi level are averaged over about 0.1 eV.", "A label such as Ga1 counts that element's sites, in the structure's order.", "Our list of phases has no other structure of this formula, so none was compared."], "values": {"formation_energy_eV_per_atom": -0.489, "energy_above_hull_meV_per_atom": 77, "cohesive_energy_eV_per_atom": 3.98, "band_gap_eV": 0.0, "states_at_fermi_level_per_eV_per_atom": 0.42, "unenhanced_sommerfeld_coefficient_mJ_per_K2_per_mol_of_atoms": 0.99, "density_g_per_cm3": 7.11, "volume_Å3_per_atom": 17.13, "magnetic_order": "none", "dimensions_of_bonding": 3, "is_polar": false, "nearest_neighbours_Å": {"Ni–Ga": 2.44, "Rh–Ga": 2.56, "Sr–Ga": 3.2}, "neighbours": {"Sr": "6 Ga at 3.20 Å [octahedron, angles 79 to 101°]", "Ni": "7 Ga (3 at 2.44, 3 at 2.54 and 1 at 2.62 Å) and 3 Rh at 2.86 Å", "Rh": "8 Ga (6 at 2.56 and 2 at 2.57 Å) and 6 Ni at 2.86 Å", "Ga1": "4 Ni (3 at 2.44 and 1 at 2.62 Å), 3 Rh at 2.56 Å and 3 Ga at 2.83 Å", "Ga2": "3 Ni at 2.54 Å, 1 Rh at 2.57 Å, 3 Ga at 2.83 Å and 3 Sr at 3.20 Å"}, "shortest_distances_of_other_pairs_Å": {"Sr–Ni": 3.91}, "lowest_mixture_of_other_formulas": [{"formula": "SrNi2Ga3", "space_group": "Cmcm", "share_of_atoms": 0.375, "formation_energy_eV_per_atom": -0.506, "structure_is_by_analogy": true}, {"formula": "SrRh2Ga3", "space_group": "Cmcm", "share_of_atoms": 0.375, "formation_energy_eV_per_atom": -0.736, "structure_is_from": "OQMD"}, {"formula": "NiGa", "space_group": "P6/mmm", "share_of_atoms": 0.25, "formation_energy_eV_per_atom": -0.402, "structure_is_by_analogy": true}], "energy_above_that_mixture_meV_per_atom": 77}, "structure": {"cell": {"a": 4.086, "c": 28.432}, "sites": [["Sr", "3a", 0, 0, 0], ["Ni", "6c", 0, 0, 0.2236], ["Rh", "3b", 0, 0, 0.5], ["Ga", "6c", 0, 0, 0.1315], ["Ga", "6c", 0, 0, 0.4095]], "relaxed_in": "r²SCAN", "before_relaxation": {"source": "a calculated one from the Alexandria database", "space_group": "R-3m", "cell": {"a": 4.135, "c": 28.608}, "sites": [["Sr", "3a", 0, 0, 0], ["Ni", "6c", 0, 0, 0.2242], ["Rh", "3b", 0, 0, 0.5], ["Ga", "6c", 0, 0, 0.1312], ["Ga", "6c", 0, 0, 0.4084]]}}, "notes_on_the_results": {"notes": ["The formation energy is relative to fcc Sr (ferromagnetic in r²SCAN, unlike the real metal; the moments lower that metal by about 8 meV per Sr atom), ferromagnetic fcc Ni, fcc Rh and α-Ga.", "The NiGa in the mixture lies 41 meV per atom below a measured form, which is in space group Pm-3m (COD 1523760).", "No lower state came from starting with parallel or opposed spins."]}, "run_times": {"relaxation_and_ground_state": ["The learned potential PET-OMat, first guess at the structure, which DFT may not use (8 atoms): 11 s on 4 vCPUs (AMD EPYC).", "r²SCAN single point, 8 runs (8 atoms): from 8 s (392 k-points, light settings) to 18 s (338 k-points, spin-polarised, light settings) on 4 vCPUs (AMD EPYC), summing to 1.7 min.", "r²SCAN single point, 4 runs (16 atoms, spin-polarised, light settings): from 11 s (169 k-points) to 21 s (196 k-points) on 16 vCPUs (AMD EPYC), summing to 63 s.", "r²SCAN relaxation (8 atoms, 338 k-points, 5 steps): 8 s on 16 vCPUs (AMD EPYC).", "r²SCAN single point with band energies (8 atoms, 392 k-points, bands at 208 k-points): 11 s on 16 vCPUs (AMD EPYC).", "Together these used 30 vCPU-minutes."]}}